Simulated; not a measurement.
{"formula": "Ta3Mo2Au", "space_group": "P4/mmm", "property": "plasma frequency and Fermi velocity", "method": {"name": "r²SCAN", "program": "The DFT code and BoltzTraP2 26.3.1", "known_error": "In our tests on 28 metals, its plasma frequencies missed the measured ones by 13% in the median and were mostly too high, most of all in the magnets Fe and FeSn, at 1.7 and 2.6 times the measured."}, "notes": ["BoltzTraP2 interpolated the bands from 480 irreducible k-points. The sums over the Fermi surface are at 300 K, without spin–orbit coupling. The plasma frequency is Drude's, unscreened. All electrons are taken to have one mean free path λ, which isn't calculated. Correlations that make electrons heavier are left out."], "values": {"plasma_frequency_eV": 4.54, "rms_fermi_velocity_1e5_m_per_s": 3.74, "resistivity_times_mean_free_path_1e-16_ohm_m2": 10.1, "lowest_plasma_frequency_eV": 4.35, "highest_plasma_frequency_eV": 4.88, "resistivity_times_mean_free_path_along_best_axis_1e-16_ohm_m2": 9.95, "resistivity_times_mean_free_path_along_worst_axis_1e-16_ohm_m2": 10.2}, "structure": {"cell": {"a": 3.276, "c": 9.531}, "sites": [["Ta", "1a", 0, 0, 0], ["Ta", "2g", 0, 0, 0.3214], ["Mo", "2h", 0.5, 0.5, 0.1696], ["Au", "1d", 0.5, 0.5, 0.5]], "relaxed_in": "r²SCAN", "starting_structure": "a calculated one from the Alexandria database"}, "ground_state": {"method": "r²SCAN", "program": "dft", "energy_above_hull_meV_per_atom": 61, "magnetic_order": "none"}, "notes_on_the_results": {"notes": ["The plasma frequency is 4.35 eV in the ab plane and 4.88 along c, with a root mean square of 4.54. On their own k-mesh, these sums have 0.96 states per eV and atom at the Fermi level.", "The resistivity times λ is 10.2 × 10⁻¹⁶ Ω m² in the ab plane and 9.95 along c, with a harmonic mean of 10.1."]}, "run_times": {"this_property": ["r²SCAN single point with band energies, 4 runs (6 atoms, 432 k-points): from 6 s (bands at 84 k-points) to 14 s (bands at 320 k-points) on 4 vCPUs (AMD EPYC), summing to 42 s.", "r²SCAN single point with band energies (6 atoms, 432 k-points, bands at 480 k-points): 10 s on 16 vCPUs (AMD EPYC).", "BoltzTraP2, band interpolation and Boltzmann transport, 3 runs (6 atoms): from 6 s (8 bands, 84 irreducible k-points) to 7 s (9 bands, 480 irreducible k-points) on 4 vCPUs (Intel Xeon), summing to 20 s.", "Together these used 6.8 vCPU-minutes."]}}